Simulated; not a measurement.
{"formula": "BiInF4", "space_group": "I4_1/amd", "property": "band gap under pressure", "method": {"name": "r²SCAN, from cells of slightly less and more volume with the shape and atoms relaxed, at 0 K", "program": "dft", "known_error": "In our tests of r²SCAN on nine mostly stiff crystals without moments, the gap's dE/d ln V was on average 1.0 eV from the measured one and its dE/dP 7 meV per GPa, though a soft crystal's error per GPa can be many times that."}, "notes": ["The slopes leave out spin–orbit coupling, which can change them.", "The remaining notes are on the crystal's structure and ground state.", "Without spin–orbit coupling, the gap in r²SCAN of a compound of Pb, Bi or Po can be far wider than the real one, as it is in PbTe and Bi₂Te₃.", "With spin–orbit coupling a gap in r²SCAN is usually too narrow, so it needn't be nearer the real one than the gap without."], "caution": "Some of these results are doubtful; see the notes after them.", "structure": {"origin_choice": 2, "cell": {"a": 6.113, "c": 11.051}, "sites": [["Bi", "4a", 0, 0.75, 0.125], ["In", "4b", 0, 0.25, 0.375], ["F", "16f", 0.2036, 0, 0]], "relaxed_in": "r²SCAN", "starting_structure": "a calculated one from the Alexandria database"}, "values": {"gap_slope_with_pressure_meV_per_GPa": -44.4, "gap_slope_with_log_volume_eV": 3.07, "least_direct_gap_slope_with_log_volume_eV": 3.5, "hydrostatic_bulk_modulus_GPa": 69.1}, "ground_state": {"method": "r²SCAN", "program": "dft", "energy_above_hull_meV_per_atom": 205, "band_gap_eV": 2.47, "band_gap_with_spin_orbit_eV": 1.74, "magnetic_order": "none"}, "notes_on_the_results": {"notes": ["With 2% less and more volume (steps of 0.02 in ln V), and the shape and atoms relaxed, the pressure changes by +1.45 and −1.32 GPa, which is a bulk modulus of 69.1 GPa. Each 1% of volume changes a by 0.35% and c by 0.30%.", "The r²SCAN gap changes by −62 meV when squeezed and by +61 meV when stretched, so dE/d ln V is 3.07 eV and dE/dP is −44.4 meV per GPa.", "The least direct gap changes by −71 meV when squeezed and by +69 meV when stretched, so its dE/d ln V is 3.50 eV and its dE/dP is −50.6 meV per GPa.", "Its elastic constants didn't settle whether the structure is mechanically stable, and these results are for it with its symmetry kept."]}, "run_times": {"this_property": ["r²SCAN relaxation in a fixed cell, 5 runs (12 atoms, 200 k-points): from 4 s (1 step) to 11 s (3 steps) on 16 vCPUs, summing to 34 s.", "r²SCAN single point with band energies, 3 runs (12 atoms, 75 k-points, bands at 37 k-points): 14 to 18 s each on 4 vCPUs (Intel Xeon), summing to 46 s.", "Together these used 12 vCPU-minutes."]}}